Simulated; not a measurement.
{"formula": "Eu3Lu2Sb3O14", "space_group": "R-3m", "property": "band gap", "method": {"name": "HSE06, without phonons or spin–orbit coupling", "program": "dft", "known_error": "In our tests HSE06 left no gap in two magnets that are measured to have one of about 1 eV or more."}, "notes": ["The calculation keeps the crystal's symmetry, so it could miss a gap that needs orbitals or charges to order, or atoms to pair.", "The remaining notes are on the crystal's structure and ground state.", "r²SCAN can make the volume of a compound of divalent Eu 5% too small.", "r²SCAN can choose the wrong magnetic order in a metal."], "caution": "The crystal's structure or ground state is in some doubt; see the notes after the results.", "values": {"band_gap_eV": 0.0}, "structure": {"cell": {"a": 7.459, "c": 18.397}, "sites": [["Eu", "9d", 0.5, 0, 0.5], ["Lu", "3a", 0, 0, 0], ["Lu", "3b", 0, 0, 0.5], ["Sb", "9e", 0.5, 0, 0], ["O", "6c", 0, 0, 0.1152], ["O", "18h", 0.137, 0.863, 0.6837], ["O", "18h", 0.1456, 0.8544, 0.4384]], "relaxed_in": "r²SCAN", "starting_structure": "a guess, made by putting other elements into another crystal's structure, and relaxing or resizing it with learned potentials"}, "ground_state": {"method": "r²SCAN", "program": "dft", "energy_above_hull_meV_per_atom": 3, "band_gap_eV": 0.0, "band_gap_with_spin_orbit_eV": 0.0, "magnetic_order": "ferromagnetic", "kind_of_order_is_decided_in_this_method": false}, "notes_on_the_results": {"notes": ["The bands touch, cross or nearly do, so any gap is under 0.05 eV.", "The band edges aren't followed once the gap has closed, so how far the bands overlap or have crossed is unknown.", "It isn't counted as a half-metal in HSE06: the minority spin has a gap of 3.87 eV, but the Fermi level lies at or beyond its upper edge.", "The remaining notes are on the crystal's structure and ground state.", "The magnetic order is undecided, since the lowest states are too close to rank with confidence.", "r²SCAN puts europium's filled 4f states too high, which often closes a gap, and then makes its magnetic order unreliable. In that functional the crystal's electrons nearly fill whole bands, so the real one may well be a semiconductor."]}, "run_times": {"this_property": ["HSE06 single point with band energies (22 atoms, 4×4×4 k-mesh, bands at 4 k-points, spin-polarised): 13 min on 16 vCPUs (Intel Xeon).", "HSE06 single point with band energies (22 atoms, 4×4×4 k-mesh, bands at 4 k-points, spin-polarised): 8.2 min on 32 vCPUs (Intel Xeon).", "PBEsol+U single point (22 atoms, 2×2×2 k-mesh, spin-polarised): 32 s on 4 vCPUs (Intel Xeon).", "PBEsol+U search for the lowest filling of the orbitals (22 atoms, 2×2×2 k-mesh, spin-polarised, light settings): 6.4 min on 4 vCPUs (Intel Xeon).", "PBEsol+U single point (22 atoms, 2×2×2 k-mesh, spin-polarised): 13 s on 4 vCPUs (Intel Xeon).", "Together these used 8.3 vCPU-hours."]}}